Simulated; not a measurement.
{"material": "amorphous Si₆₇Al₃₃ oxynitride with 39% N", "nominal_atomic_percent": {"Al": 13.01, "N": 23.62, "O": 36.94, "Si": 26.42}, "how_its_cells_were_made": "The learned potential PET-MAD-S 1.6 cooled 6 melts of about 100 atoms (starting temperature 3700 to 4200 K) at 82 to 91 K/ps, with its pressure corrected to DFT's, to 45% of their starting temperature, and then to 300 K in a few ps. VASP, in r²SCAN+rVV10 without spin, then relaxed each glass's atoms and volume at 0 K. Springs kept the hot anions from pairing. So fast a quench leaves more disorder than a real glass has, and the composition may really crystallise or unmix.", "cell": "Number 2 of 6. One cell's values scatter about the glass's.", "atoms_in_the_cell": {"Al": 13, "N": 25, "O": 38, "Si": 28}, "structure": {"method": "A learned potential's quench, last relaxed in r²SCAN+rVV10 by our DFT code.", "cubic_cell_side_angstrom": 10.579, "positions_angstrom": {"Al": [[0.68, 7.13, 7.14], [7.01, 4.72, 2.6], [6.27, 9.6, 4.81], [9.25, 4.51, 0.25], [1.05, 10.28, 5.15], [3.31, 5.61, 5.68], [6.08, 1.61, 9.74], [3.26, 2.7, 3.93], [2.24, 9.14, 8.8], [4.19, 2.11, 1.2], [9.98, 1.93, 6.72], [9.77, 10.18, 2.26], [8.46, 7.73, 1.1]], "N": [[6.45, 2.93, 5.9], [4.56, 1.54, 4.43], [3.24, 8.58, 2.15], [7.1, 2.81, 3.32], [7.74, 1.05, 0.02], [10.42, 9.62, 3.88], [5.8, 5.02, 1.13], [4.9, 5.07, 6.45], [5.0, 5.53, 9.03], [7.72, 4.64, 7.02], [6.89, 5.42, 4.32], [8.51, 1.93, 7.87], [5.58, 8.45, 8.26], [3.35, 10.51, 8.19], [7.9, 5.31, 9.73], [7.64, 8.53, 10.19], [0.75, 3.18, 7.03], [0.26, 0.94, 1.38], [2.71, 9.56, 4.81], [10.15, 5.82, 7.91], [3.51, 2.9, 7.74], [10.17, 0.35, 9.33], [1.84, 1.88, 9.82], [5.04, 9.29, 3.56], [2.25, 1.3, 5.61]], "O": [[3.72, 0.65, 1.91], [3.34, 5.94, 1.92], [10.54, 0.16, 6.66], [6.1, 3.17, 8.59], [1.87, 5.72, 6.88], [9.25, 6.96, 4.33], [7.61, 6.76, 2.36], [7.09, 8.12, 4.94], [1.67, 7.05, 0.43], [7.79, 7.11, 7.76], [3.03, 7.65, 8.29], [4.98, 10.13, 6.15], [10.12, 8.53, 1.24], [10.04, 3.11, 3.08], [6.06, 0.44, 8.44], [4.35, 1.64, 10.0], [4.29, 3.52, 2.67], [9.59, 3.03, 9.95], [4.27, 7.54, 10.52], [0.56, 8.68, 8.12], [7.07, 0.53, 4.74], [8.13, 3.74, 1.39], [0.68, 7.89, 5.62], [3.52, 6.93, 4.59], [5.66, 9.98, 0.88], [2.78, 3.9, 5.21], [8.06, 9.47, 1.87], [8.58, 1.16, 2.52], [1.79, 9.78, 10.33], [0.8, 7.1, 2.99], [1.57, 4.61, 9.24], [9.78, 6.14, 0.89], [8.44, 9.47, 7.78], [3.35, 3.72, 0.45], [9.23, 2.07, 5.2], [0.75, 3.72, 1.0], [5.95, 2.27, 0.98], [1.98, 2.43, 2.85]], "Si": [[7.24, 9.91, 0.53], [1.81, 3.49, 10.35], [3.66, 0.32, 5.22], [7.35, 8.45, 8.52], [9.99, 9.91, 7.98], [3.14, 7.34, 1.09], [8.46, 5.7, 8.1], [4.76, 4.15, 7.89], [4.49, 7.25, 8.91], [0.59, 2.45, 2.11], [4.2, 4.69, 1.55], [9.01, 1.61, 9.47], [10.54, 7.95, 4.17], [0.41, 7.15, 1.42], [6.21, 1.89, 4.6], [3.22, 1.52, 8.84], [8.78, 2.31, 3.73], [2.3, 2.79, 6.42], [0.83, 4.69, 7.77], [4.96, 10.02, 7.81], [6.29, 5.25, 10.13], [7.48, 2.16, 1.62], [7.66, 6.92, 4.05], [3.56, 8.41, 3.89], [0.91, 0.53, 10.46], [4.47, 9.82, 2.06], [7.35, 2.99, 7.32], [6.46, 4.7, 5.78]]}}, "density": {"method": "The volume that VASP's r²SCAN+rVV10 gave after the learned potential's quench.", "known_error": "It was 4% from the measured density (root mean square) in 45 oxide glasses and dense films.", "g_per_cm3": 2.94}, "thermal_conductivity": {"method": "Calculated by the harmonic theory of Allen and Feldman, in r²SCAN+rVV10 without spin, by our plane-wave PAW DFT code. That relaxed the cell's atoms again at its volume, to 0.003 eV/Å, and found its force constants by perturbation theory, at 500 eV and Γ. They were interpolated to 4×4×4 wavevectors, with the long-ranged forces of the Born charges. A mode's diffusivity sums its couplings to the others by the heat flux, and we gave that sum's delta function a Gaussian's standard deviation of 1.6 meV, which is four spacings of the lower half of the modes. The modes have Bose–Einstein statistics, and the structure is frozen at every temperature. Anharmonicity, the long free paths of sound waves, any electrons' heat and a film's interfaces are left out.", "known_error": "It usually reads low, and it failed its check on films. For about 55 bulk oxide glasses at room temperature, it gave a median 0.8 of the measured value, and 0.65 to 1.1 for eight in ten. About a quarter of those were measured as diffusivities, which we multiplied by our own heat capacities. For 19 oxide and nitride films the median was 0.8 too, but that range was 0.5 to 1.6, and it predicted the changes between one laboratory's films no better than assuming none. In–Zn and In–Ga–Zn oxides read 0.45 to 0.75, and no oxide of Hf or Zr could be checked. Other temperatures are nearly unchecked, and the cold values can be much lower still, as Si₃N₄'s was at 100 K.", "cautions": ["Some of these results are doubtful; see the notes after them."], "at_300_k_w_per_m_k": 1.3, "along_x_y_and_z_at_300_k_w_per_m_k": [1.29, 1.35, 1.26], "by_temperature_w_per_m_k": {"100 K": 0.519, "150 K": 0.811, "200 K": 1.03, "250 K": 1.18, "300 K": 1.3, "400 K": 1.45, "500 K": 1.55, "600 K": 1.61}, "notes_on_the_results": {"cautions": ["In this cell, halving or doubling the Gaussian changes the value at 100 K by 10%."]}}, "dielectric_response": {"method": "Perturbation theory in r²SCAN+rVV10 by our DFT code, on a shifted 2×2×2 mesh, with the ions' part from the harmonic modes at Γ. One soft mode can dominate that part in a cell.", "known_error": "These weren't themselves checked against measurements. In 356 oxide cells both constants were a median 2% above those of a method in VASP, whose static constant erred by about 25% against measured oxides. That one was 1.6 to 1.8 times too high for five of nine films with much La or Zr, and only 0.4 to 0.6 of the four highest measured constants, those of Nb₂O₅, SrTa₂O₆, LaLuO₃ and a bismuth borate.", "electronic_dielectric_constant": 3.17, "static_dielectric_constant": 7.63, "mean_born_charges_e": {"Al": 2.91, "N": -2.2, "O": -1.89, "Si": 3.18}}, "run_times": ["r²SCAN+rVV10 relaxation, perturbation theory with a field and Allen–Feldman sums in our DFT code (104 atoms): 372 s on 16 vCPUs (AMD EPYC)."]}